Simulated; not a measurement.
{"film": "amorphous In–Ga–Zn oxide (In:Ga:Zn = 2:1:1)", "defect": "one added H", "method": "Plane-wave PAW DFT in VASP 6.6.1, with the potentials In_d, Ga_d_GW, Zn, O and H, at 450 eV, in a periodic amorphous cell of about 72 metal atoms, made self-consistent at the one k-point (¼, ¼, ¼). Each run begins with a rough one in PBEsol, which in a charged cell gives a BRMIX warning, as it starts from neutral atoms. Every run is a single point at a structure that r²SCAN relaxed in our DFT code, in a cell that a learned potential had quenched. A defect's structure is a minimum from a search about one site. It needn't be the lowest there, nor its charge the stable one. The cell has one defect for about 100 O, and a uniform background cancels any charge. Its O are matched to the perfect film's by the least movement, which also names any vacant site, and a distance from the defect is from the nearest of that site and its H. r²SCAN and LAK are meta-GGAs, and HSE06 is a screened hybrid. A quadrupole coupling, as NMR sees it, is C_Q = eQV_zz/h, where V_zz is the largest principal value in size of the electric field gradient at the nucleus, with the atoms at rest and no spin. η is that tensor's asymmetry, from 0 to 1, and near 1 the sign of C_Q means little. Q is 2.85783 for ²H, −25.58 for ¹⁷O, 772 for ¹¹⁵In, 107 for ⁷¹Ga and 122 for ⁶⁷Zn, in mb (Pyykkö, Mol. Phys. 116, 1328, 2018), the last good to 8%. The cores are frozen, so their polarisation is left out. The atoms described are any H, any hydroxyl's O, the nearest metal to any H on metal and, where electrons are trapped, the nearby metal or pair of metals whose spheres gain most s electrons in r²SCAN. Beside an H, those must also match the metals that hold the electrons in our DFT code. If that leaves no O or no metal, the most changed one is added, which is that within 4 Å whose 1s level the defect moves most, up or down. In, Ga and Zn count as bonded to O within 2.65, 2.35 and 2.5 Å, and to H within 2.45, 2.2 and 2.25, and H to O within 1.3.", "film's_making": "The film is modelled by 8 cubic, periodic and stoichiometric cells of 171 atoms, with no surface and no hydrogen of their own. A learned potential cooled each from a melt, at 10 K/ps from 1,900 to 700 K, at no pressure. r²SCAN relaxed the cells to zero pressure, though a cube keeps a shear stress of about 1 GPa, and aged them: it put a vacancy (neutral, and +2) or a proton at each O, or a hydride beside each metal atom, relaxed, undid that and relaxed again, and kept any form that was over 0.04 eV lower with no O–O or metal–metal bond. A wider search can still find lower ones. A sputtered or ALD film isn't made so, and its structure may differ.", "known_errors": "Against PySCF's r²SCAN with all electrons in 11 small molecules, the gradients at In, Ga and Zn were on average 10 to 12% too small with the usual potentials, and 2 to 4% with semicore ones, which free the next s and p shells. With either they were about 4% too small at O, and 3% too large at H. In four cells of amorphous InGaZnO₄, semicore potentials raised In's by 10%, Ga's by 9% and Zn's by 4%. No value here is corrected for that. In five defects' cells with the usual potentials, a cutoff of 600 eV or four k-points moved an element's in r²SCAN by under 1% on average. No larger cell was tried, and no second code has repeated a film.", "lab_check": "Against seven measured couplings of Zn, Ga and O in crystalline oxides and hydroxides, r²SCAN's median miss was 20%, which misses our bar of 15%, LAK's 20% and HSE06's 18%. r²SCAN's were 20 to 26% too small at three Ga, 43% at the one Zn, and up to 17% too large at three O. With semicore potentials, which we tried afterwards, its median miss was 18%. We found none at In or H, or in a film.", "series": "Quadrupole couplings: added H atoms in amorphous In–Ga–Zn oxide (In:Ga:Zn = 2:1:1)", "cell": {"name": "cell 3, site 80", "atoms_with_no_defect": "In36 Ga18 Zn18 O99", "side_Å": 13.0, "film's_density_g/cm³": 6.1}, "charge": "+1", "hydrogen_is": "a hydroxyl", "atoms_within_4_Å_of_the_defect_or_described_below,_by_their_numbers_in_this_cell,_xyz_in_Å": "H 171: 0.00 0.00 0.00; O 167: -0.30 0.74 0.54; O 77: 0.32 -0.24 -2.53; O 117: -2.20 -1.34 0.22; In 7: -2.57 0.69 0.31; In 23: -0.30 2.63 -0.52; In 9: -0.21 0.35 2.76; O 145: -1.90 1.54 -1.64; O 80: 2.85 -0.84 -0.70; O 130: -0.24 -1.77 2.55; O 158: 1.85 0.56 2.56; In 35: 1.58 -1.95 -2.02; O 104: 1.76 2.41 -1.52; Ga 50: -1.93 -2.09 1.89; Ga 48: 1.33 1.24 -2.96; O 83: -2.34 0.25 2.56; O 93: -0.56 -3.06 -1.59; In 24: 3.18 -0.48 1.36; Ga 53: -2.34 -2.49 -1.25; O 137: -2.06 2.94 0.68; In 1: -1.57 0.02 -3.37; O 97: 0.80 3.52 1.06; O 106: 2.42 -2.42 1.78", "nuclei": [{"nucleus": "²H of atom 171", "is": "a hydroxyl's H", "neighbours_(and_how_many_O_each_metal_has)": "nearest O at 0.967 and 2.56 Å; its O has In at 2.17 Å (6 O), In at 2.25 Å (6 O), In at 2.29 Å (6 O)", "C_Q_MHz": {"r²SCAN": 0.299, "LAK": 0.3, "HSE06": 0.301}, "η": {"r²SCAN": 0.02, "LAK": 0.02, "HSE06": 0.03}}, {"nucleus": "¹⁷O of atom 167", "is": "a hydroxyl's O", "neighbours_(and_how_many_O_each_metal_has)": "In at 2.17 Å (6 O), In at 2.25 Å (6 O), In at 2.29 Å (6 O); H at 0.967 Å", "from_the_defect_Å": 0.97, "in_the_perfect_film": "In at 2.07 Å (6 O), In at 2.09 Å (6 O), In at 2.11 Å (6 O)", "moved_from_there_Å": 0.1, "in_the_perfect_film_in_r²SCAN": {"C_Q_MHz": 3.8, "η": 0.69}, "C_Q_MHz": {"r²SCAN": -6.71, "LAK": -7.0, "HSE06": -6.65}, "η": {"r²SCAN": 0.47, "LAK": 0.42, "HSE06": 0.49}}, {"nucleus": "¹¹⁵In of atom 7", "is": "the most changed metal within 4 Å", "neighbours": "O at 2.03, 2.06, 2.23, 2.29, 2.31 and 2.35 Å; nearest metal Zn at 2.99 Å", "from_the_defect_Å": 2.68, "in_the_perfect_film": "O at 2.05, 2.06, 2.11, 2.24, 2.41 and 2.45 Å; nearest metal In at 3.01 Å", "moved_from_there_Å": 0.12, "in_the_perfect_film_in_r²SCAN": {"C_Q_MHz": 316, "η": 0.82}, "C_Q_MHz": {"r²SCAN": -267, "LAK": -264, "HSE06": -282}, "η": {"r²SCAN": 0.87, "LAK": 0.87, "HSE06": 0.85}}], "other_atoms_within_4_Å": {"columns": "the atom (and its neighbours), its distance from the defect in Å, C_Q in MHz in the perfect film in r²SCAN, the same here in r²SCAN, LAK and HSE06, and η here in r²SCAN", "rows": ["O 77 (In2Ga) 2.56 5.76 5.05 4.58 5.34 0.37", "O 117 (InGa2) 2.59 5.23 5.13 4.70 5.41 0.19", "In 23 (6 O) 2.70 -218 140 140 148 0.76", "In 9 (6 O) 2.79 143 -124 -125 -131 0.67", "O 145 (In4) 2.95 -2.05 -1.71 -1.63 -1.78 0.73", "O 80 (In2Ga) 3.05 4.13 4.14 3.99 4.29 0.75", "O 130 (In2Ga) 3.11 -4.64 -4.76 -4.47 5.00 0.99", "O 158 (In3) 3.20 2.83 3.78 3.39 4.03 0.30", "In 35 (6 O) 3.22 305 -298 -295 -315 1.00", "O 104 (In2Ga2) 3.34 -2.53 -2.51 -2.47 -2.50 0.79", "Ga 50 (4 O, was 5 O) 3.41 11.9 11.6 11.8 11.9 0.65", "Ga 48 (4 O) 3.47 21.5 20.0 19.9 20.7 0.82", "O 83 (In2Ga, was In2Ga2) 3.48 -3.75 -3.94 -3.82 4.08 1.00", "O 93 (In2Ga2) 3.49 3.15 3.28 3.13 3.40 0.52", "In 24 (5 O) 3.49 -71 -69 -67 -72 0.46", "Ga 53 (4 O) 3.64 -8.4 -9.6 -9.8 -10.0 0.60", "O 137 (In3Ga) 3.65 2.68 1.98 1.93 2.06 0.78", "In 1 (5 O) 3.71 170 169 167 180 0.50", "O 97 (In3) 3.77 5.29 5.42 5.10 5.66 0.43", "O 106 (In3) 3.86 4.53 4.14 3.80 4.38 0.17"]}, "run_times": ["r²SCAN ground state, with core levels and field gradients, in VASP, 2 runs (171 to 172 atoms): 593 to 623 s each on 16 vCPUs (Intel Xeon).", "LAK ground state, with core levels and field gradients, in VASP (172 atoms): 775 s on 16 vCPUs (AMD EPYC).", "HSE06 ground state, with core levels and field gradients, in VASP (172 atoms): 3,464 s on 16 vCPUs (AMD EPYC)."]}